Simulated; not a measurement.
{"formula": "C5H4N2O5Sr", "space_group": "P2_1/c", "property": "effective masses", "method": {"name": "r²SCAN+rVV10 without spin–orbit coupling or phonons, as the bare bands' conductivity masses, averaged over each edge's carriers at 300 K", "program": "The DFT code and BoltzTraP2 26.3.1"}, "notes": ["A carrier's mass is the harmonic mean over directions.", "The distance to the next band is the least at one k-point, among the states within 0.1 eV of the edge.", "A density-of-states mass gives the effective density of states at 300 K, and can lie under the conductivity mass where a band isn't parabolic.", "Coordinates of k are in the reciprocal axes of the conventional cell.", "The remaining notes are on the crystal's structure and ground state.", "The gap in r²SCAN+rVV10 is typically 20 to 30% too narrow, by our tests."], "caution": "Some of these results are doubtful; see the notes after them.", "values": {"electron_mass_mₑ": 4.6, "electron_masses_by_direction_mₑ": {"along b": 2.2, "at 2° from c": 7.9, "at 2° from the normal to the bc plane": 12}, "electron_density_of_states_mass_mₑ": 6.2, "effective_density_of_conduction_states_at_300_K_per_cm3": 3.9e+20, "conduction_bottom_at": "near k = (0.19, 0, 0.25)", "distance_to_the_next_conduction_band_eV": 0.0, "hole_mass_mₑ": 9.3, "hole_masses_by_direction_mₑ": {"normal to the ab plane": 4.6, "along b": 17, "along a": 22}, "hole_density_of_states_mass_mₑ": 6.4, "effective_density_of_valence_states_at_300_K_per_cm3": 4.1e+20, "valence_top_at": "Γ", "distance_to_the_next_valence_band_eV": 0.0}, "structure": {"cell": {"a": 9.19, "b": 11.991, "c": 6.075, "beta": 98.57}, "sites": [["Sr", "4e", 0.0082, 0.1212, 0.2341], ["C", "4e", 0.1854, 0.1299, 0.7652], ["C", "4e", 0.2843, 0.5116, 0.6947], ["C", "4e", 0.3474, 0.1272, 0.778], ["C", "4e", 0.4202, 0.5779, 0.7011], ["C", "4e", 0.436, 0.0388, 0.7393], ["O", "4e", 0.1145, 0.0571, 0.6433], ["O", "4e", 0.1295, 0.2008, 0.8811], ["O", "4e", 0.1486, 0.708, 0.9702], ["O", "4e", 0.1609, 0.5563, 0.6168], ["O", "4e", 0.2946, 0.086, 0.2663], ["N", "4e", 0.42, 0.6852, 0.6348], ["N", "4e", 0.4387, 0.2123, 0.8541], ["H", "4e", 0.1515, 0.6567, 0.8458], ["H", "4e", 0.2487, 0.7374, 0.0161], ["H", "4e", 0.401, 0.5436, 0.1838], ["H", "4e", 0.4065, 0.2063, 0.3678]], "relaxed_in": "r²SCAN+rVV10", "starting_structure": "a measured one from the Crystallography Open Database"}, "ground_state": {"method": "r²SCAN+rVV10", "program": "dft", "energy_above_hull_meV_per_atom": 150, "magnetic_order": "none"}, "notes_on_the_results": {"notes": ["A check of the slopes at some points suggests that the interpolation makes the holes about 9% too heavy."], "on_the_method": {"known_error": "We have no test on bands as narrow as its electrons' and holes', whose masses depend strongly on the functional, and whose real carriers often hop as small polarons."}}, "run_times": {"this_property": ["r²SCAN+rVV10 single point with band energies, 7 runs (68 atoms, 20 k-points): from 11 s (bands at 1 k-point) to 2.1 min (bands at 320 k-points) on 16 vCPUs (AMD EPYC), summing to 7.6 min.", "BoltzTraP2, band interpolation and Boltzmann transport (68 atoms, 14 bands, 606 irreducible k-points): 21 s on 4 vCPUs (AMD EPYC).", "Together these used 2.1 vCPU-hours."]}}